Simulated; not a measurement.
{"formula": "Co(PF6)2", "space_group": "P-1", "property": "relaxed structure and formation energy", "method": {"name": "r²SCAN+U+rVV10 (U = 2.3 eV on Co)", "program": "dft", "known_error": "On oxides and halides with a U in our tests, it missed measured formation enthalpies by 0.03 eV per atom and volumes by 2% on average; but in 131 F-rich crystals, r²SCAN+rVV10, mostly without a U, made every volume smaller than the measured one, by 6% on average. Its competing phases and elements may have used any of our builds. Put on one zero, their energies agreed within 0.13 meV per atom in nine of ten, but about one magnetic run in fifty ended in another state."}, "notes": ["The hull is built from a list of measured and predicted phases of these elements, in the same method. Most of those were relaxed by a learned potential and then loosely by DFT, which in a few left the potential's cell as it was.", "The energies of the metals with a U, and of O₂, F₂ and Cl₂, each have a shift that is fitted to measured formation enthalpies.", "In our tests on fluorides of Cr and Co, the method favoured the metal's higher valence by about 0.2 eV per metal atom, which bears on the energy above the hull.", "A label such as F1 counts that element's sites, in the structure's order.", "The formation energy is relative to Co's fitted energy, black P (measured enthalpies usually start from red P or else from white P, which lies higher) and F₂'s fitted energy.", "Our list of phases has no other structure of this formula, so none was compared.", "Its gap is called direct or indirect in the zone of the magnetic cell, which is twice as large as the crystal's primitive cell and folds its bands.", "In our tests on five chlorides and bromides, the gap in r²SCAN with a U was up to 1.5 eV too narrow. We have tested no fluoride, whose gap may be several eV too narrow.", "r²SCAN+U+rVV10 can choose the wrong magnetic order, or give one to a crystal that really has none."], "caution": "Some of these results are doubtful; see the notes after them.", "structure": {"cell": {"a": 4.726, "b": 5.056, "c": 8.152, "alpha": 74.55, "beta": 90.04, "gamma": 62.06}, "sites": [["Co", "1a", 0, 0, 0], ["P", "2i", 0.2572, 0.5054, 0.7397], ["F", "2i", 0.0053, 0.2832, 0.421], ["F", "2i", 0.0101, 0.7138, 0.8609], ["F", "2i", 0.083, 0.2781, 0.7941], ["F", "2i", 0.4234, 0.7155, 0.7155], ["F", "2i", 0.491, 0.7263, 0.0701], ["F", "2i", 0.501, 0.7253, 0.3517]], "relaxed_in": "r²SCAN+U+rVV10 (U = 2.3 eV on Co)", "before_relaxation": {"source": "a guess, made by putting other elements into a known structure and scaling its cell", "space_group": "P-1", "cell": {"a": 4.897, "b": 5.253, "c": 8.408, "alpha": 73.98, "beta": 89.17, "gamma": 62.54}, "sites": [["Co", "1a", 0, 0, 0], ["P", "2i", 0.2686, 0.5075, 0.7374], ["F", "2i", 0.019, 0.2717, 0.4325], ["F", "2i", 0.0285, 0.7211, 0.869], ["F", "2i", 0.0896, 0.268, 0.8096], ["F", "2i", 0.45, 0.7351, 0.7097], ["F", "2i", 0.458, 0.7364, 0.0706], ["F", "2i", 0.475, 0.7397, 0.3626]]}}, "values": {"formation_energy_eV_per_atom": -2.694, "energy_above_hull_meV_per_atom": 16, "band_gap_eV": 4.14, "gap_is_direct": true, "least_direct_gap_eV": 4.14, "density_g_per_cm3": 3.53, "volume_Å3_per_atom": 10.94, "magnetic_order": "antiferromagnetic", "kind_of_order_is_decided_in_this_method": false, "net_moment_μB_per_formula_unit": 0.0, "dimensions_of_bonding": 2, "is_polar": false, "nearest_neighbours_Å": {"P–F": 1.55, "Co–F": 2.05}, "neighbours": {"Co": "6 F at 2.05 Å [CoF₆ octahedron]", "P": "6 F at 1.55 to 1.71 Å", "F1, F4 and F6": "1 P at 1.55 to 1.57 Å", "F2, F3 and F5": "1 P at 1.68 to 1.71 Å and 1 Co at 2.05 Å (P–F–Co 135 to 143°)"}, "lowest_mixture_of_other_formulas": [{"formula": "PF5", "space_group": "P6_3/mmc", "share_of_atoms": 0.8, "formation_energy_eV_per_atom": -2.803, "structure_is_from": "the Materials Project"}, {"formula": "CoF2", "space_group": "P4_2/mnm", "share_of_atoms": 0.2, "formation_energy_eV_per_atom": -2.341, "structure_is_from": "the Materials Project"}], "energy_above_that_mixture_meV_per_atom": 16}, "notes_on_the_results": {"notes": ["DFT reaches this structure both by itself and after a learned potential has taken the relaxation's first steps. No distortion of lower symmetry was looked for, except any that an order of spins or orbitals brings, so the crystal may be unstable against one.", "The lowest orders that were compared lie within 1 meV per magnetic atom of each other, so in this method the crystal would order only below about 10 K, if at all, unless other pairs of spins couple more strongly.", "Through its 6 F, Co shares corners with 6 P. Through its 6 F, P shares corners with 3 Co.", "The strongest bonds, judged by their lengths, form layers, and the shortest contact between those is F–F at 2.81 Å.", "The magnetic order is undecided, since the lowest states are too close to rank with confidence.", "Occupations of the d shells' natural orbitals, out of 1 for each spin, with U = 2.3 eV on Co: Co, majority 1.00 × 3, 0.99 × 2 and minority 1.00 × 2, 0.07 × 2, 0.03.", "The electrons with a U may settle in several states, and this is the lowest that a search found in this cell."]}, "run_times": {"relaxation_and_ground_state": ["The learned potential PET-OMat, first guess at the structure, which DFT may not use (15 atoms): 11 s on 4 vCPUs (Intel Xeon).", "r²SCAN+U+rVV10 single point, 17 runs (spin-polarised): from 6 s (15 atoms, 48 k-points, light settings) to 48 s (15 atoms, 75 k-points) on 16 vCPUs (AMD EPYC), summing to 3.2 min.", "r²SCAN+U+rVV10 single point (15 atoms, 48 k-points, light settings): 9 s on 4 vCPUs (AMD EPYC).", "r²SCAN+U+rVV10 search for the lowest filling of the orbitals, 2 runs (15 atoms, 18 k-points, spin-polarised, light settings): 61 to 70 s each on 4 vCPUs (AMD EPYC).", "r²SCAN+U+rVV10 search for the lowest filling of the orbitals (30 atoms, 12 k-points, spin-polarised, light settings): 20 s on 16 vCPUs (AMD EPYC).", "r²SCAN+U+rVV10 relaxation, 5 runs (spin-polarised): from 18 s (15 atoms, 75 k-points, 4 steps) to 50 s (15 atoms, 256 k-points, 2 steps) on 16 vCPUs (AMD EPYC), summing to 2.5 min.", "r²SCAN+U+rVV10 single point with band energies, 2 runs (30 atoms, 128 k-points, spin-polarised): 47 s (bands at 108 k-points) and 54 s (bands at 53 k-points) on 16 vCPUs (AMD EPYC).", "Together these used 2.2 vCPU-hours."]}}